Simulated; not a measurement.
{"formula": "Ba2NdSbO6", "space_group": "R-3", "property": "point defect", "of": {"defect": "La on Ba's site"}, "method": {"name": "r²SCAN supercell at one k-point, searched from several starting structures in PBEsol, relaxed in VASP, given its energies by single points in our DFT code, corrected for its size, and set against HSE06's band edges", "program": "VASP 6.6.1 for the supercells' structures, with our DFT code for their energies, our DFT code for the band edges and the permittivity, and pydefect 0.10.1 for the correction", "known_error": "Twenty donors' levels were 0.15 eV from measured ones on average, but the seven deeper than 0.1 eV were 0.4 off and the worst 1.4; formation energies were 0.5 eV off for Schottky and Frenkel pairs, nearly all in halides, and a like calculation of neutral oxygen vacancies was 0.8 eV off. All those tests but the oxygen vacancies' had VASP's energies for the supercells, and not our DFT code's. The cells weren't relaxed again in our DFT code, which would usually change the energies only slightly."}, "notes": ["Charges from +1 to −1 were calculated, in a supercell of 60 atoms whose images lie 10.5 Å apart. There, at one mean-value k-point, away from Γ, VASP relaxed twelve defect structures with PBEsol, and then, with r²SCAN, the best at each charge that the defect held. A relaxation stops, often at its first step in the second functional, once it is predicted to gain under 4 meV more in the first or 8 meV in the second, and that gain is counted. One that runs out of steps may have up to 50 meV left. The size correction (after Kumagai and Oba) uses a static permittivity of 21 to 26 by axis.", "Where La has a partly filled d or f shell, its levels are less sure, since r²SCAN misplaces such a shell.", "The remaining notes are on the crystal's structure and ground state.", "Nd is calculated as trivalent, with its 4f electrons held in the core, so their moment and levels are left out. Its PAW file is pslibrary's, regenerated with an added f projector that was set by agreement with VASP.", "The gap in r²SCAN is usually too narrow, but the 4f levels that are left out, above all Pr's and Tb's, can really lie inside a wide gap, and make the real one narrower still.", "The ground state's values with spin–orbit coupling are our DFT code's without it, plus the changes that VASP finds in r²SCAN, since our DFT code can't add it with our PAW files that hold 4f electrons in the core."], "caution": "Some of these results are doubtful; see the notes after them.", "structure": {"cell": {"a": 6.087, "c": 14.798}, "sites": [["Ba", "6c", 0, 0, 0.251], ["Nd", "3a", 0, 0, 0], ["Sb", "3b", 0, 0, 0.5], ["O", "18f", 0.0273, 0.4727, 0.2443]], "relaxed_in": "r²SCAN", "starting_structure": "a calculated one from the Materials Project"}, "values": {"host_band_gap_eV": 5.73, "stable_charges": null, "transition_levels": [{"charges": "+1/0", "above_valence_band_eV": null, "below_conduction_band_eV": null}, {"charges": "0/-1", "above_valence_band_eV": null, "below_conduction_band_eV": null}], "formation_energy_with_fermi_level_at_valence_band_top_eV": {"+1": -2.25, "0": null, "-1": 6.57}, "formation_energy_with_fermi_level_in_mid_gap_eV": 0.62, "growth_for_these_energies": {"favours_the_defect": "most", "chemical_potentials_from_elements_at_0_K_eV": {"La": -4.94, "Ba": -3.36}, "in_equilibrium_with": ["elemental Sb", "solid Nd₂O₃ from the Materials Project", "solid La₂O₃ from the Materials Project", "solid La₃SbO₇ from the Materials Project"]}, "unpaired_electrons": {"+1": 0, "0": 1, "-1": 0}}, "ground_state": {"method": "r²SCAN", "program": "our DFT code", "energy_above_hull_meV_per_atom": 0, "magnetic_order_without_4f_moments": "none"}, "notes_on_the_results": {"notes": ["Aligned by the mean electrostatic potential, HSE06's valence-band top lies 0.78 eV below r²SCAN's, and its conduction-band bottom 0.20 eV above r²SCAN's, whose gap is 4.75 eV with the supercell's settings. These values leave out spin–orbit coupling, which hardly changes the ground state's gap. The 4f electrons of Nd are held in the core, so any band edge, level or trapping that they would bring is left out. Unless it is said below, a deep level stays put while those edges move, so its depth changes by that edge's shift.", "The formation energies and levels are from single points in our DFT code with r²SCAN, at the same k-point, on the structures that VASP relaxed: the perfect cell's and the defect's at charges of +1, 0 and −1, and also as the trapped electron distorts it. The elements' energies are our DFT code's too, as the chemical potentials are. The structures, the spins, the orbitals that decide which states count and the relaxation that follows a capture are VASP's. So are r²SCAN's own gap and band edges above. Our DFT code holds the 4f electrons of Nd in the core too, with an f projector that was set by agreement with VASP.", "At a charge of +1, it has 10 O at 2.55 to 3.34 Å, where Ba had 12 O at 2.80 to 3.30 Å (of which 2 O are now 3.32 to 3.36 Å away), and lies 0.3 Å off the site. At a charge of −1, it has 10 O at 2.14 to 3.42 Å, where Ba had 12 O at 2.80 to 3.30 Å (of which 2 O are now 3.33 to 3.49 Å away), and one O atom has moved 1.2 Å towards the defect's site. At a charge of 0 the defect has the localised electron. 31% of its orbital is on one Sb, with 49% in all on five O nearby. The Sb's 6 bonds to O, of 1.98 to 2.03 Å, lengthen by between 0.04 and 0.28 Å.", "The following capture's numbers are only for information, and aren't settled, since the energy of one of its two charges isn't. At a charge of 0 the defect can capture a hole from the valence-band top, which frees 4.40 eV. The atoms then move, by 2.7 amu^½ Å in mass-weighted distance, and give 1.62 eV to phonons, so the emission peaks at 2.77 eV. Of that relaxation, 0.34 eV is the correction for the cell's size, mostly for the ions' polarisation beyond it. The motion and its forces are only those within the cell. By the forces that set off that motion, the phonons' mean energy is 65 meV, and so the Huang–Rhys factor is 25. That makes the band 0.77 eV wide at half its height in the cold, and 0.83 eV at 300 K. The two states' parabolas cross 1.2 eV up, which is the classical barrier to capture without light. Any error in HSE06's gap passes into these energies.", "At a charge of 0 the electron is loosely trapped. In our tests such ones came out up to 1.1 eV deeper than in HSE06, so that charge's energy and levels aren't settled.", "These numbers aren't settled, and are only for information. The charges that came out stable are +1, 0 and −1. With the Fermi level at the valence-band top, the formation energy came out at 2.15 eV at a charge of 0. A localised carrier's energy is from an orbital of the distorted cell without it, and moves with its band edge from r²SCAN to HSE06. Counted from the valence-band top, the runs put the level (+1/0) at 4.40 eV and the level (0/−1) at 4.42 eV.", "O₂ is taken as no richer than at 1000 K and 1 bar, and all else is at 0 K. With the Fermi level less than 2.25 eV above the valence-band top its energy is below zero, so it would form until it had pushed the Fermi level back.", "Only the nearest neighbours are listed, so longer bonds may be left out. HSE06 often makes so wide a gap too narrow, by a few tenths of an eV or, in the widest, by over 2 eV, so levels may lie further from one edge or both than is given, and one just inside the true gap may be missed. The edges' error also passes into the formation energies of charged states, and of those with a shallow or localised carrier."]}, "run_times": {"this_property": ["Our DFT code, r²SCAN single point (10 atoms, 4×4×4 k-mesh): 4 s on 4 vCPUs (AMD EPYC).", "Our DFT code, HSE06 single point with band energies (10 atoms, 3×3×3 k-mesh, bands at 1 k-point): 17 s on 16 vCPUs (Intel Xeon).", "Our DFT code, r²SCAN single point with band energies (10 atoms, 5×5×5 k-mesh, bands at 4 k-points): 8 s on 4 vCPUs (Intel Xeon).", "Our DFT code, r²SCAN DFPT Γ-point phonons, permittivity and Born charges with their ground state (10 atoms, 4×4×4 k-mesh, 4×4×4 k-mesh for the field's response in a reduced basis, 8×8×8 k-mesh for the sum of the electric susceptibility): 2.8 min on 16 vCPUs (AMD EPYC).", "pydefect, finite-size charge corrections, 20 runs: 2 to 4 s each on 4 vCPUs (AMD EPYC), summing to 54 s.", "Our DFT code, r²SCAN single point, 5 runs (60 atoms, 1 k-point): from 12 s to 41 s (spin-polarised) on 16 vCPUs (Intel Xeon), summing to 2.2 min.", "Our DFT code, r²SCAN single point with band energies (10 atoms, 5×5×5 k-mesh, bands at 16 k-points): 13 s on 16 vCPUs (Intel Xeon).", "Its runs, timed or not, include those on the perfect crystal, and any on an element, but not those behind its hull of competing phases."]}}